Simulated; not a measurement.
{"formula": "TiBe12", "space_group": "I4/mmm", "property": "the elastic constants, and the bulk, shear and Young's moduli, in a hybrid", "method": {"name": "small strains in a hybrid, starting from the crystal as relaxed in r²SCAN0", "program": "dft", "run_in": "r²SCAN0", "as_run": ["The DFT code strained the relaxed crystal in r²SCAN0. Its stresses are corrected for a coarse k-mesh by runs of r²SCAN. r²SCAN has next to no gap there, so a second coarse mesh checks that correction. With unscreened exchange a metal's shear constants may be further off."], "in_general": "The crystal is strained slightly along each independent direction, in the hybrid that relaxed it and its own magnetic order. Each cell's atoms are relaxed on a coarse k-mesh, and r²SCAN's change of stress on a fine one corrects for that, except in a magnetic or correlated insulator, or where a strain nearly closes r²SCAN's gap. The moduli are Hill's means at 0 K. The DFT code relaxes the crystal and each strained cell's atoms, and gives the stresses. Our own scripts combine them and fit the constants.", "caveats": ["Those differ slightly, which adds to the error of any difference between the runs, and can by itself fail a check."]}, "notes": ["The DFT code strained the relaxed crystal in r²SCAN0. Its stresses are corrected for a coarse k-mesh by runs of r²SCAN. r²SCAN has next to no gap there, so a second coarse mesh checks that correction. With unscreened exchange a metal's shear constants may be further off."], "structure": {"cell": {"a": 7.317, "c": 4.123}, "sites": [["Ti", "2a", 0, 0, 0], ["Be", "8f", 0.25, 0.25, 0.25], ["Be", "8i", 0.351, 0, 0], ["Be", "8j", 0.2837, 0.5, 0]], "relaxed_in": "r²SCAN0", "starting_structure": "a calculated one from the Materials Project"}, "values": {"bulk_modulus_in_GPa": 133, "shear_modulus_in_GPa": 158, "Young's_modulus_in_GPa": 339}, "notes_on_the_results": {"notes": ["Elastic constants in GPa (atoms relaxed under strains of about 2%, x along a and y in the plane of a and b): C₁₁ = 388, C₁₂ = −3.2, C₁₃ = 16.7, C₃₃ = 357, C₄₄ = 150, C₆₆ = 128.", "A polycrystal, by Hill's mean: bulk modulus 133 GPa, shear modulus 158 GPa, Young's modulus 339 GPa, Poisson's ratio 0.07.", "With 192 k-points on the coarse mesh in place of 216, the bulk and shear moduli are 132 and 152 GPa, and single strains' stiffnesses move by up to 11%.", "Held at r²SCAN0's lattice and not its own, and with its atoms relaxed, r²SCAN gives a bulk modulus of 132 GPa and a shear modulus of 148 GPa."], "on_the_method": {"caveats": ["With 192 k-points on the coarse mesh in place of 216, the bulk and shear moduli are 132 and 152 GPa, and single strains' stiffnesses move by up to 11%."]}}, "run_times": {"this_calculation": ["r²SCAN relaxation in a fixed cell for the elastic constants, 5 runs (13 atoms, 14×14×14 k-mesh): from 16 s (3 steps) to 47 s (4 steps) on 16 vCPUs, summing to 2.6 min.", "r²SCAN0 relaxation in a fixed cell for the elastic constants, 4 runs (13 atoms, 6×6×6 k-mesh): from 79 s (3 steps) to 3.0 min (4 steps) on 16 vCPUs, summing to 9.4 min.", "r²SCAN single point for the elastic constants, 8 runs (13 atoms): from 17 s (6×6×6 k-mesh) to 29 s (192 k-points) on 4 vCPUs (Intel Xeon), summing to 2.9 min.", "r²SCAN single point for the elastic constants, 4 runs (13 atoms, 14×14×14 k-mesh): 10 to 18 s each on 16 vCPUs, summing to 55 s.", "r²SCAN0 single point for the elastic constants, 4 runs (13 atoms, 192 k-points): 42 to 54 s each on 16 vCPUs, summing to 3.1 min.", "Together these used 4.5 vCPU-hours."]}}